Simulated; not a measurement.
{"formula": "K3YU2S6", "space_group": "C2/m", "property": "Bader charges", "method": {"name": "r²SCAN+rVV10, with Bader's analysis of the density", "program": "our DFT code", "known_error": "In our tests on over 100 crystals, our DFT code's and VASP's mean charges of an element differed by 0.01 e in the median, and by about 0.3 e at most, in perchlorates, where our DFT code's match a calculation with all the electrons."}, "notes": ["A Bader charge is not an oxidation state: in a salt it's usually smaller, and in an alloy it also counts how the atoms share the space.", "Our own script averages the atoms' charges, and gives any maximum of the density on a bond between two like atoms of a non-metal or metalloid to those atoms.", "Electrons between the atoms, as in an electride, count as an atom's unless the density has a maximum there.", "The values leave out spin–orbit coupling.", "The remaining notes are on the crystal's structure and ground state.", "A partly filled 5f shell has several states in r²SCAN, and a calculation can end in one that is up to 0.1 eV per atom above the lowest, with another gap and another ranking of the magnetic orders.", "The ground state's moments on uranium are the spins alone, without the orbital moments that spin–orbit coupling brings. The real moments on uranium, and their order, may be quite different, or they may vanish.", "r²SCAN puts the filled 5f levels of uranium too high and the empty ones too low, which can close a gap, and then makes its magnetic order unreliable.", "r²SCAN+rVV10 can give a metal moments that are too large, or that the real one lacks, and can choose the wrong order."], "caution": "The crystal's structure or ground state is in some doubt; see the notes after the results.", "values": {"mean_charges_e": {"K": 0.8, "Y": 2.0, "U": 1.93, "S": -1.38}, "mean_basin_volumes_Å3": {"K": 20.8, "Y": 14.9, "U": 21.6, "S": 32.9}}, "structure": {"cell": {"a": 7.106, "b": 12.315, "c": 7.649, "beta": 108.09}, "sites": [["K", "2a", 0, 0, 0], ["K", "4g", 0, 0.3331, 0], ["Y", "2d", 0, 0.5, 0.5], ["U", "4h", 0, 0.1671, 0.5], ["S", "4i", 0.2409, 0, 0.7071], ["S", "8j", 0.2329, 0.3363, 0.7077]], "relaxed_in": "r²SCAN+rVV10", "starting_structure": "a calculated one from the Alexandria database"}, "ground_state": {"method": "r²SCAN+rVV10", "program": "our DFT code", "energy_above_hull_meV_per_atom": 7, "magnetic_order": "ferromagnetic", "kind_of_order_is_decided_in_this_method": false}, "repeats": [{"of": "Bader's analysis", "report": ["The program critic2 divided VASP's r²SCAN+rVV10 density of our DFT code's structure among the atoms by Bader's method.", "Bader charges, in e, as each element's mean: K +0.80, Y +1.99, U +1.91 and S −1.37."]}], "notes_on_the_results": {"notes": ["The remaining notes are on the crystal's structure and ground state.", "The magnetic order is undecided, since the lowest states are too close to rank with confidence.", "The ground state's bands, in r²SCAN+rVV10, touch or overlap only slightly, and that functional can close a real gap.", "Spin–orbit coupling takes the ground state's density of states at the Fermi level from 0.10 to 0.08 per eV per atom."]}, "run_times": {"this_property": ["Our DFT code, r²SCAN+rVV10 single point with Bader charges (12 atoms, 288 k-points, spin-polarised): 12 min on 16 vCPUs (Intel Xeon)."]}}